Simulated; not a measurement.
{"formula": "Bi4V2O11", "space_group": "Cm", "property": "band gap", "method": {"name": "HSE06, without phonons or spin–orbit coupling, but for the values that name the coupling", "program": "dft", "known_error": "In our tests on 25 oxides of early transition metals to which it gave 2 to 4 eV, HSE06 missed the measured gap, mostly an edge of absorption, by 0.4 eV on average, and was usually too wide."}, "notes": ["HSE06's band edges were sought on its k-mesh, at points where the ground state's bands lie at or near their edges, and where its own levels pointed to a narrower gap. So a place that symmetry doesn't fix is usually taken from those bands, and is only rough.", "The change that spin–orbit coupling makes to the gap is from HSE06 made self-consistent with it.", "Coordinates of k are in the reciprocal axes of the conventional cell."], "caution": "The crystal's structure or ground state is in some doubt; see the notes after the results.", "structure": {"cell": {"a": 6.054, "b": 14.491, "c": 5.967, "beta": 101.22}, "sites": [["Bi", "4b", 0, 0.1653, 0], ["Bi", "4b", -0.0071, 0.3308, 0.5028], ["V", "2a", 0.4486, 0, 1.0067], ["V", "2a", 0.9811, 0, 0.5337], ["O", "2a", 0.0846, 0, 0.2999], ["O", "2a", 0.2053, 0, 0.7801], ["O", "2a", 0.6775, 0, 0.899], ["O", "4b", 0.2113, 0.2482, 0.8309], ["O", "4b", 0.1438, 0.234, 0.3171], ["O", "4b", 0.3372, 0.3993, 0.5449], ["O", "4b", 0.4376, 0.0995, 0.1566]], "relaxed_in": "r²SCAN", "starting_structure": "a calculated one from the Materials Project"}, "values": {"band_gap_eV": 3.69, "gap_type": "indirect", "valence_top_at": "Γ", "conduction_bottom_at": "near k = (0.22, 1, 0.16)", "least_direct_gap_eV": 3.75, "least_direct_gap_at": "Γ", "band_gap_with_spin_orbit_eV": 3.35, "least_direct_gap_with_spin_orbit_eV": 3.43}, "ground_state": {"method": "r²SCAN", "program": "dft", "energy_above_hull_meV_per_atom": 39, "band_gap_eV": 2.79, "band_gap_with_spin_orbit_eV": 2.57, "magnetic_order": "none"}, "notes_on_the_results": {"notes": ["The remaining notes are on the crystal's structure and ground state.", "The crystal's relaxation moved far from the starting structure.", "Such an estimate is often off by about 10 meV per atom. The estimate rests on a structure that a learned potential relaxed, and DFT didn't.", "Another structure of this formula, one from the Materials Project in space group P2_1/c, lies 34 meV per atom below the crystal."]}, "run_times": {"this_property": ["HSE06 single point with band energies, 2 runs (17 atoms): 25 s (20 k-points, bands at 3 k-points) and 51 s (36 k-points, bands at 4 k-points) on 16 vCPUs (AMD EPYC).", "HSE06+SOC single point with band energies (17 atoms, 20 k-points, bands at 3 k-points): 4.2 min on 16 vCPUs (AMD EPYC).", "Together these used 87 vCPU-minutes."]}}